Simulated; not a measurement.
{"fragment": "cyclo[C(C)CCHCHCH]", "formula": "C6H3", "face": "Ru(0001)", "about": "Part of a network of reactions for the thermal atomic layer deposition of Ru on itself. The slab was cut from the crystal at rev-vdW-DF2's lattice (a = 2.711, c = 4.276 Å), and is 6.4 Å thick, with its lowest 50% of atoms held. In rev-vdW-DF2's tests of this slab with Cl, CO and an adatom, a finer k-mesh than the energies' moved an energy of adsorption by up to 0.01 eV (0.5%), a wider cell (where the site was the same) by 0.01 eV (0.6%), and more held layers by 0.07 eV (3.3%), where the percentages are of those energies' mean size.", "method": "Plane-wave PAW DFT. rev-vdW-DF2 made the structures and vibrations, from starts that learned potentials proposed, and r²SCAN+rVV10, optB88-vdW and RPBE are single points on those structures. optB88-vdW is close kin to rev-vdW-DF2, so their agreement shows little, and RPBE has no dispersion, so it binds large fragments too weakly. A star marks what is adsorbed. Each fragment is alone in its cell on a clean face, where a film that grows is crowded and rough. Energies are electronic, with no zero-point energy unless they say so. The slab is Ru64, with its lowest 32 atoms held, in a cell of 1.02 nm² by 22.5 Å, with a dipole correction. Its k-mesh is 2×2 shifted for structures and 3×3 shifted for energies, which are extrapolated from a Gaussian smearing of 0.2 eV. Each energy had a search for lower electronic states. rev-vdW-DF2's also tested for a magnet, and the other methods have spin only where it found one. Free molecules and solids were relaxed in rev-vdW-DF2 too, in cells and meshes of their own, and each method has one cutoff for them and the slab. Atoms count as bonded within 1.22 times the sum of their covalent radii plus 0.1 Å, and hollows of different stacking aren't told apart. Wavenumbers are with the slab held still, so by the reduced mass the stretch of a bond to one of its atoms is too low, by up to about half where that atom is much the lighter.", "search": "The learned potential PET-MAD relaxed 112 starts, which were made by docking it at random sites. It then tried 96 changes to the lowest. Another learned potential relaxed 144 more starts. DFT relaxed 3 of the proposed structures.", "known_errors": ["Against 9 binding energies of H, O and small molecules on Ru, Rh and Ir, derived from measurements, the mean absolute error was 0.33 eV (29% of the mean size) in rev-vdW-DF2, 0.49 (43%) in r²SCAN+rVV10, 0.33 (29%) in optB88-vdW and 0.29 (25%) in RPBE. In rev-vdW-DF2, all of them were too strong. RPBE's error is mostly that of NH₃ and two alkanes, which it binds too weakly or not at all. In rev-vdW-DF2, 7 differences between them of over 0.2 eV (0.61 on average) were 25% off, and 100% had the right sign. So rev-vdW-DF2 missed our pass mark (0.2 eV and 25%, with differences under 50% off and 85% right in sign). Trends between faces are barely tested. No measured case had a halogen, a precursor or a large ligand, or was on Mo or a compound.", "A random 75 early fragments were searched again, about three times as hard and from another seed. In rev-vdW-DF2 that found a state over 0.1 eV lower (3% of a mean formation energy) in 6 of them, by at most 0.8 eV. The larger ones among them had had about 50 to 65 starts on PET-MAD, where later ones have 112."], "first_starts_that_became_something_else_on_PET-MAD": {"cyclo[CCCCHCHCH]*": 3, "cyclo[CCCCCHCH]* + H*": 1}, "formation_energy_eV": {"reaction": "6 CH4(g) → cyclo[C(C)CCHCHCH]* + 10.5 H2(g)", "rev-vdW-DF2": 6.04, "r²SCAN+rVV10": 6.76, "optB88-vdW": 6.24, "RPBE": 8.22, "range": "2.18 eV, 32% of their mean size (0.72 eV without RPBE)", "signs": "agree"}, "in_rev-vdW-DF2": {"bonded": "C to 3 Ru (×2); C to 1 Ru (×3)", "bonds_to_the_slab_Å": {"C1–Ru(s)": [2.02, 2.02, 2.1], "C2–Ru(s)": [2.08], "C3–Ru(s)": [2.09, 2.36, 2.49], "C4–Ru(s)": [2.17], "C6–Ru(s)": [2.5]}, "own_bonds_Å": {"C1–C2": 1.46, "C2–C3": 1.49, "C3–C4": 1.47, "C4–H5": 1.09, "C4–C6": 1.47, "C6–H7": 1.09, "C2–C8": 1.47, "C6–C8": 1.42, "C8–H9": 1.09}, "bader_charge_e": -0.99, "bader_charges_e": {"C1": -0.49, "C2": -0.1, "C3": -0.27, "C4": -0.14, "H5": 0.07, "C6": -0.11, "H7": 0.07, "C8": -0.09, "H9": 0.07}, "work_function_eV": {"clean": 5.3, "with_it": 4.81}, "d_band_centre_of_the_bonded_atoms_when_clean_eV": -1.46, "largest_move_of_a_slab_atom_Å": 0.13, "wavenumbers_cm-1": "126 172 212 274 352 423 497 566 592 667 706 726 743 765 833 896 963 998 1041 1110 1175 1227 1296 1338 3070 3075 3107", "poses_and_their_eV_above_it_on_the_structures_mesh": [["C to 3 Ru (×2); C to 1 Ru (×3)", 0.0], ["C to 3 Ru (×2); C to 1 Ru (×3)", 0.02], ["C to 3 Ru (×2); C to 1 Ru (×3)", 0.3]], "structure_Å": "C1 0.00 0.00 1.25; C2 -0.17 1.29 1.92; C3 -1.40 2.08 1.68; C4 -1.10 3.46 2.09; H5 -1.82 4.10 2.61; C6 0.34 3.54 2.36; H7 0.82 4.37 2.90; C8 0.90 2.24 2.26; H9 1.90 1.96 2.59; Ru(s) -1.41 -0.85 0.09; Ru(s) 1.43 -0.83 0.10; Ru(s) 0.03 1.57 -0.13; Ru(s) -2.71 1.55 0.12; Ru(s) -1.32 3.90 -0.02; Ru(s) 1.35 3.86 0.10"}, "run_times": ["a search for a fragment's poses with the learned potential PET-MAD (73 atoms): 515 s on 16 vCPUs (AMD EPYC).", "relaxations with a learned potential, and not DFT (73 atoms): 26 s on one shared H100.", "rev-vdW-DF2 relaxation of a slab, 4 runs (64 to 73 atoms): 29 to 164 s each on 16 vCPUs (AMD EPYC).", "rev-vdW-DF2 single point on a slab, with a search for lower electronic states, 3 runs (64 to 73 atoms): 16 to 310 s each on 16 vCPUs (AMD EPYC).", "r²SCAN+rVV10 single point on a slab, with a search for lower electronic states, 2 runs (64 to 73 atoms): 130 to 133 s each on 16 vCPUs (AMD EPYC).", "optB88-vdW single point on a slab, with a search for lower electronic states, 2 runs (64 to 73 atoms): 32 to 55 s each on 16 vCPUs (AMD EPYC).", "RPBE single point on a slab, with a search for lower electronic states, 2 runs (64 to 73 atoms): 24 to 53 s each on 16 vCPUs (AMD EPYC).", "rev-vdW-DF2 force constants of an adsorbate by finite differences in the DFT code, 2 runs (73 atoms): 268 to 304 s each on 16 vCPUs (AMD EPYC)."]}